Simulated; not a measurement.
{"series": "SiCl2SiCl3* → SiCl3* + SiCl2* on tetragonal MoSi₂(112)", "what_changes": "the layer that covers the face", "about": "These values are gathered from the members' own records, and the series may have further members that aren't given here. A pair of members is compared in the methods that have both. The methods disagree on it if two put it in opposite orders, each by more than any stated margin, and it's otherwise too close to tell if one is within that margin. Signs are counted likewise. A percentage is null where the mean size is within the margin. Agreement between methods doesn't show that they're right.", "quantities": [{"quantity": "the top above the reactants, in eV", "methods_and_checks": ["Plane-wave PAW DFT. rev-vdW-DF2 made the structures and vibrations, from starts that learned potentials proposed, and r²SCAN+rVV10, optB88-vdW and RPBE are single points on those structures. optB88-vdW is close kin to rev-vdW-DF2, so their agreement shows little. RPBE has no dispersion, so it binds large fragments too weakly, to the slab and to each other. A star marks what is adsorbed. Energies are electronic, with no zero-point energy unless they say so. PET-MAD ran with D3 dispersion. A covered cell keeps its whole layer, and no barrier to getting through that is counted. Against 15 barriers of small molecules on Ru, Rh, Ir and NiAl, derived from measurements (three are those of functionals that match molecular beams, one of them RPBE), the mean absolute error was 0.41 eV (46% of the mean size) in rev-vdW-DF2, 0.50 (55%) in r²SCAN+rVV10, 0.35 (39%) in optB88-vdW and 0.16 (18%) in RPBE. On average rev-vdW-DF2 put the 7 from the gas 0.56 eV (77%) too low, the 5 splittings on the surface 0.29 eV (31%) too low and the 3 recombinations 0.28 eV (22%) too high. In rev-vdW-DF2, 29 differences between them of over 0.2 eV (0.87 on average) were 58% off, and 86% had the right sign. So rev-vdW-DF2 missed our pass mark (0.2 eV and 25%, with differences under 50% off and 85% right in sign). RPBE met it. Trends between faces are barely tested. No measured case had a halogen, a precursor or a large ligand, or was on Mo or a silicide. That check is of clean faces. Among spectators only two values were checked, water's binding among O on Ru and CO's barrier to burning among O on Rh (with 0.44 of a layer, against the measured 0.5), and the mean absolute error was 0.18 eV (20% of the mean size) in rev-vdW-DF2, 0.33 (37%) in r²SCAN+rVV10, 0.18 (21%) in optB88-vdW and 0.27 (30%) in RPBE. These are too few for a pass."], "members": [{"member": "none", "note": "On the lowest proposed path DFT couldn't converge this step's saddle, so the barrier is only an estimate, which may be too high or too low.", "rev-vdW-DF2": 0.56, "r²SCAN+rVV10": 0.67, "optB88-vdW": 0.7, "RPBE": 1.0}, {"member": "CH*, 4 in the cell, or 3.2 a nm²", "note": "Its own record lists doubts.", "rev-vdW-DF2": 0.81, "r²SCAN+rVV10": 0.89, "optB88-vdW": 0.95, "RPBE": 1.29}, {"member": "N*, 9 in the cell, or 7.3 a nm²", "note": "Its own record lists doubts. ", "rev-vdW-DF2": 1.42, "r²SCAN+rVV10": 1.41, "optB88-vdW": 1.46, "RPBE": 1.8}], "agreement": {"margin": 0.05, "all methods but RPBE": {"on_each_member's_sign": {"agree": 3, "disagree": 0}, "on_each_pair's_order": {"agree": 3, "disagree": 0}}, "all methods": {"on_each_member's_sign": {"agree": 3, "disagree": 0}, "on_each_pair's_order": {"agree": 3, "disagree": 0}}, "r²SCAN+rVV10 against rev-vdW-DF2": {"on_each_member's_sign": {"agree": 3, "disagree": 0}, "on_each_pair's_order": {"agree": 3, "disagree": 0}, "mean_difference": 0.06, "mean_absolute_difference_as_percent_of_the_mean_size": 7.2, "mean_absolute_difference_in_changes_between_members_as_percent_of_their_mean_size": 14.0}, "optB88-vdW against rev-vdW-DF2": {"on_each_member's_sign": {"agree": 3, "disagree": 0}, "on_each_pair's_order": {"agree": 3, "disagree": 0}, "mean_difference": 0.107, "mean_absolute_difference_as_percent_of_the_mean_size": 11.5, "mean_absolute_difference_in_changes_between_members_as_percent_of_their_mean_size": 11.6}, "RPBE against rev-vdW-DF2": {"on_each_member's_sign": {"agree": 3, "disagree": 0}, "on_each_pair's_order": {"agree": 3, "disagree": 0}, "mean_difference": 0.433, "mean_absolute_difference_as_percent_of_the_mean_size": 46.6, "mean_absolute_difference_in_changes_between_members_as_percent_of_their_mean_size": 11.6}}}]}